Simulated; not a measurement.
{"formula": "MoCrPt6", "space_group": "P4/mmm", "property": "electric field gradients and quadrupole couplings", "method": {"name": "r²SCAN", "program": "dft", "known_error": "These runs use the DFT code's usual PAW data, as the ground state did."}, "notes": ["The gradients are for atoms at rest. Vzz is the tensor's principal value of largest size. A coupling is the size of eQVzz/h, for the isotope's tabulated quadrupole moment Q (Stone, IAEA, INDC(NDS)-0833, 2021). A site's number counts its element's sites in the structure's order.", "Spin–orbit coupling is left out, which can move the gradients at and beside Pt. In our tests it moved some heavy elements' by next to nothing, and Bi's in Bi₂Se₃ by over half.", "The gradients are those of the magnetic state, whose order, uneven filling of the orbitals or slight distortion can give a site a gradient or an asymmetry that the structure's symmetry forbids. Where it makes a site's atoms differ, the largest is given. An NQR line leaves out the hyperfine field of that order, which would split it.", "The remaining notes are on the crystal's structure and ground state.", "r²SCAN puts the magnetic metals Cr, Fe and Co too low in energy beside many of their compounds, so one that has been made can seem unstable, most of all where that element is among its competing phases.", "r²SCAN can give a metal moments that are too large, or that the real one lacks, and can choose the wrong order."], "caution": "Some of these results are doubtful; see the notes after them.", "values": {"sites": {"Mo": {"Vzz_1e21_V_per_m2": -0.28, "asymmetry": 0.0, "isotope": "95Mo", "quadrupole_coupling_size_MHz": 0.15, "highest_NQR_line_MHz": 0.045}, "Cr": {"Vzz_1e21_V_per_m2": -1.63, "asymmetry": 0.0, "isotope": "53Cr", "quadrupole_coupling_size_MHz": 5.91, "highest_NQR_line_MHz": 2.96}, "Pt1": {"Vzz_1e21_V_per_m2": -3.08, "asymmetry": 0.0, "Vzz_axis": "along c"}, "Pt2": {"Vzz_1e21_V_per_m2": -4.24, "asymmetry": 0.0, "Vzz_axis": "along c"}, "Pt3": {"Vzz_1e21_V_per_m2": -4.07, "asymmetry": 0.21, "Vzz_axis": "at right angles to c"}}}, "structure": {"cell": {"a": 3.919, "c": 7.868}, "sites": [["Mo", "1a", 0, 0, 0], ["Cr", "1b", 0, 0, 0.5], ["Pt", "1c", 0.5, 0.5, 0], ["Pt", "1d", 0.5, 0.5, 0.5], ["Pt", "4i", 0, 0.5, 0.2461]], "relaxed_in": "r²SCAN", "starting_structure": "a calculated one from the Alexandria database"}, "ground_state": {"method": "r²SCAN", "program": "dft", "energy_above_hull_meV_per_atom": 25, "magnetic_order": "ferromagnetic"}, "notes_on_the_results": {"notes": ["By Löwdin's projections in the DFT code, Pt1's d orbitals hold 8.90 electrons, and dxy + dx²−y² − (dxz + dyz)/2 − dz² is −0.05, with z along the axis of Vzz; Pt2's d orbitals hold 8.98 electrons, and dxy + dx²−y² − (dxz + dyz)/2 − dz² is +0.06, with z along the axis of Vzz; Pt3's d orbitals hold 8.94 electrons, and dxy + dx²−y² − (dxz + dyz)/2 − dz² is +0.01, with z along the axis of Vzz. These counts move charge from anions to cations, so they compare only between sites with like neighbours, and to about 0.03 electron. A positive imbalance makes Vzz more positive, but uneven p orbitals, which aren't counted, often outweigh it.", "The gradient at Pt1, Pt2 and Pt3 is what is left of large parts that cancel.", "At Mo and Cr, a coarser mesh of k-points may change the gradient by up to a quarter, or by 0.04 × 10²¹ V/m² where it is small.", "We haven't compared a gradient at Pt1, Pt2 and Pt3 with measurement, so the known error doesn't cover it."]}, "run_times": {"this_property": ["r²SCAN single point with electric field gradients (8 atoms, 3,150 k-points, spin-polarised): 70 s on 16 vCPUs (Intel Xeon).", "r²SCAN single point with electric field gradients on a coarser k-mesh as a check (8 atoms, 1,536 k-points, spin-polarised): 3.1 min on 4 vCPUs (Intel Xeon).", "r²SCAN single point (8 atoms, 784 k-points, spin-polarised): 99 s on 4 vCPUs (AMD EPYC).", "Together these used 38 vCPU-minutes."]}}